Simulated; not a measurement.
{"formula": "Mg2Rh4Ga3", "space_group": "C2/m", "property": "orbital make-up of the electronic states", "method": {"name": "r²SCAN, with Löwdin's projections of the states", "program": "our DFT code", "known_error": "In our tests on 61 crystals, our DFT code and VASP agreed within 0.05 eV on a centre and 1 point on a share nine times in ten, but another choice of orbitals often changes a share by 10 to 60% of itself, and typically moves a centre by 0.1 eV, or by 0.3 for an early metal's d and 0.7 for a metal's p."}, "notes": ["Our DFT code projects the states on free atoms' orbitals, made orthogonal by Löwdin's method, and our own script averages over energy, so counts and shares are approximate.", "A shell's centre is the mean energy of the middle 80% of its filled states, over all its element's atoms, and its marks are the means around their 10% and 90% points. Its count includes its share of the bonds, so a formally empty shell has one too.", "Energies are from the Fermi level, and states are counted down to −12 eV, or −17 for Ga 4s and Ga 4p. A shell may have gaps between its marks, so its centre is a mean and needn't be a level. Weight in a distant band can pull a mark far out, and the centre too.", "Densities of states are of both spins, and are converged to about 5%, except beside narrow peaks and in dips. Those at the Fermi level are averaged over about 0.1 eV, so beside a steep edge they take in its tail.", "The rest of the states lies in shells that aren't named, such as most elements' outer s, or in no orbital, as between the atoms. Most metals' empty p shells aren't projected on, so their neighbours' counts and shares take in part of that weight."], "values": {"filled_shells": {"Rh 4d": {"electrons_per_atom": 8.6, "centre_eV": -2.31, "lower_mark_eV": -4.2, "upper_mark_eV": -0.9}, "Ga 4s": {"electrons_per_atom": 1.2, "centre_eV": -7.08, "lower_mark_eV": -9.0, "upper_mark_eV": -2.8}, "Ga 4p": {"electrons_per_atom": 2.3, "centre_eV": -3.5, "lower_mark_eV": -6.5, "upper_mark_eV": -0.8}}, "states_at_the_fermi_level_per_eV_per_atom": 0.29, "mean_states_per_eV_per_atom_in_ranges_from_the_fermi_level": {"−1.5 to 0 eV": 0.86, "−0.3 to 0 eV": 0.35, "0 to 0.3 eV": 0.25, "0 to 1.5 eV": 0.28}, "shares_at_the_fermi_level_percent": {"Rh 4d": 56, "Ga 4p": 26, "Ga 4s": 6, "the rest": 11}, "states_at_the_fermi_level_per_eV_per_atom_of_its_element": {"Rh 4d": 0.36, "Ga 4s": 0.052, "Ga 4p": 0.23}}, "structure": {"cell": {"a": 7.539, "b": 4.318, "c": 8.22, "beta": 98.6}, "sites": [["Mg", "4i", 0.3737, 0, 0.2247], ["Rh", "4i", 0.0579, 0, 0.3257], ["Rh", "4i", 0.3158, 0, 0.8997], ["Ga", "2a", 0, 0, 0], ["Ga", "4i", 0.2601, 0, 0.596]], "relaxed_in": "r²SCAN", "starting_structure": "a calculated one from the Alexandria database"}, "ground_state": {"method": "r²SCAN", "program": "our DFT code", "energy_above_hull_meV_per_atom": 57, "magnetic_order": "none"}, "notes_on_the_results": {"notes": ["Within 1.5 eV of the Fermi level the density of states, per eV and atom and averaged over about 0.1 eV, is highest (1.48) at −1.10 eV. Within 1.5 eV of the Fermi level it is lowest (0.16) at +0.80 eV."]}, "run_times": {"this_property": ["Our DFT code, r²SCAN single point with density of states (9 atoms, 500 k-points, 2,592-point k-mesh for the density of states): 49 s on 16 vCPUs (AMD EPYC)."]}}